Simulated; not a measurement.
{"formula": "Li3PbF7", "space_group": "Cm", "property": "effective masses", "method": {"name": "r²SCAN without spin–orbit coupling or phonons, as the bare bands' conductivity masses, averaged over each edge's carriers at 300 K", "program": "The DFT code and BoltzTraP2 26.3.1", "known_error": "We have no test on bands as narrow as its holes', whose masses depend strongly on the functional, and whose real carriers often hop as small polarons, while in our tests the electrons' masses of 12 semiconductors were 8% off HSE06's."}, "notes": ["A carrier's mass is the harmonic mean over directions.", "The distance to the next band is the least at one k-point, among the states within 0.1 eV of the edge.", "Spin–orbit coupling on its heavy atoms can change the masses markedly.", "Coordinates of k are in the reciprocal axes of the conventional cell.", "The remaining notes are on the crystal's structure and ground state.", "The gap of a halide in r²SCAN is typically 25 to 35% too narrow, by our tests."], "structure": {"cell": {"a": 6.438, "b": 7.868, "c": 5.599, "beta": 117.85}, "sites": [["Li", "2a", 0, 0, 0], ["Li", "4b", 0.0919, 0.248, 0.679], ["Pb", "2a", 0.5196, 0, 0.1324], ["F", "2a", 0.164, 0, 0.7887], ["F", "2a", 0.303, 0, 0.3125], ["F", "2a", 0.6743, 0, 0.8752], ["F", "4b", 0.2358, 0.3318, 0.4449], ["F", "4b", 0.4513, 0.2486, 0.9498]], "relaxed_in": "r²SCAN", "starting_structure": "a calculated one from the Alexandria database"}, "values": {"electron_mass_mₑ": 1.0, "electron_masses_by_direction_mₑ": {"at 7° from the normal to the ab plane": 0.9, "along b": 1.1, "at 7° from a": 1.2}, "electron_density_of_states_mass_mₑ": 1.0, "effective_density_of_conduction_states_at_300_K_per_cm3": 2.5e+19, "conduction_bottom_at": "Γ", "distance_to_the_next_conduction_band_eV": "over 5", "hole_mass_mₑ": 4.1, "hole_masses_by_direction_mₑ": {"at 10° from the normal to the ab plane": 2.0, "along b": 4.9, "at 10° from a": 44}, "hole_density_of_states_mass_mₑ": 6.4, "effective_density_of_valence_states_at_300_K_per_cm3": 4e+20, "valence_top_at": "zone-boundary point k = (0, 0, 0.5)", "distance_to_the_next_valence_band_eV": 0.27}, "ground_state": {"method": "r²SCAN", "program": "dft", "energy_above_hull_meV_per_atom": 71, "magnetic_order": "none"}, "notes_on_the_results": {"notes": ["Electrons, whose edge lies at Γ: 0.90 mₑ at 7° from the normal to the ab plane, 1.05 along b and 1.21 at 7° from a, with a harmonic mean of 1.04. Their density-of-states mass, with all bands and valleys, is 1.00 mₑ. At the edge's own wavevector, the next band lies 6.42 eV higher. Among the states within 0.1 eV of the edge, that vertical distance falls to about 6.08 eV."]}, "run_times": {"this_property": ["r²SCAN single point with band energies, 2 runs (11 atoms, 80 k-points): 18 s (bands at 128 k-points) and 29 s (bands at 88 k-points) on 4 vCPUs (Intel Xeon).", "r²SCAN single point with band energies, 3 runs (11 atoms, 80 k-points): from 11 s (bands at 301 k-points) to 14 s (bands at 320 k-points) on 16 vCPUs (Intel Xeon), summing to 36 s.", "BoltzTraP2, band interpolation and Boltzmann transport (11 atoms, 4 bands, 477 irreducible k-points): 7 s on 4 vCPUs (AMD EPYC).", "Together these used 13 vCPU-minutes."]}}